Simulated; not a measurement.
{"formula": "Sc2Mg3Ni2", "space_group": "Cmmm", "property": "Bader charges", "method": {"name": "r²SCAN, with Bader's analysis of the density", "program": "our DFT code", "known_error": "In our tests on over 100 crystals, our DFT code's and VASP's mean charges of an element differed by 0.01 e in the median, and by about 0.3 e at most, in perchlorates, where our DFT code's match a calculation with all the electrons."}, "notes": ["Sites are numbered by element in the order of the structure's list, and are given only where an element's atoms differ by 0.05 e or more.", "A Bader charge is not an oxidation state: in a salt it's usually smaller, and in an alloy it also counts how the atoms share the space.", "Our own script averages the atoms' charges, and gives any maximum of the density on a bond between two like atoms of a non-metal or metalloid to those atoms.", "Electrons between the atoms, as in an electride, count as an atom's unless the density has a maximum there."], "structure": {"cell": {"a": 3.717, "b": 21.219, "c": 3.392}, "sites": [["Sc", "4i", 0, 0.1809, 0], ["Mg", "2a", 0, 0, 0], ["Mg", "4j", 0, 0.4146, 0.5], ["Ni", "4j", 0, 0.2869, 0.5]], "relaxed_in": "r²SCAN", "starting_structure": "a calculated one, made by putting other elements into a structure from the Materials Project or the Crystallography Open Database and relaxing it with the learned potential PET-OMat"}, "values": {"mean_charges_e": {"Sc": 1.45, "Mg": 0.24, "Ni": -1.8}, "charges_of_unlike_sites_e": {"Mg1": -0.88, "Mg2": 0.8}, "mean_basin_volumes_Å3": {"Sc": 12.3, "Mg": 20.5, "Ni": 23.9}}, "ground_state": {"method": "r²SCAN", "program": "our DFT code", "energy_above_hull_meV_per_atom": 0, "magnetic_order": "none"}, "run_times": {"this_property": ["Our DFT code, r²SCAN single point with Bader charges (7 atoms, 704 k-points): 37 s on 4 vCPUs (AMD EPYC)."]}}